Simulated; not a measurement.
{"property": "how strain changes a point defect's energies", "host": "hcp Ru", "formula": "Ru", "defect": "Ti on a site of Ru", "symbol": "Ti_Ru", "method": "Plane-wave PAW DFT, in a supercell of 96 sites with 6×6×6 k-points, Methfessel–Paxton smearing of 0.2 eV and the defect's own symmetry, at 0 K and without vibrations, dispersion or spin–orbit coupling. It started on that site and was rattled and relaxed, and no other site was searched. PBEsol relaxed the atoms to 0.005 eV/Å without strain, and to 0.01 at each strain of the series. r²SCAN and RPBE each moved the atoms again, without strain. Each method has its own lattice and elastic constants, and its cutoff's middle is 390 eV in PBEsol, 450 eV in r²SCAN and 390 eV in RPBE. Each relaxed cell was searched for lower electronic states of that symmetry. A strained one starts from the unstrained structure and magnetic order, so another form may come lower under strain. Dipoles come from the stress less the perfect supercell's, averaged over the defect's own symmetry.", "known_error": "On about 4×4×4 k-points the main method (PBEsol, or RPBE in Fe, Co and Ni) missed 63 measured volumes of solutes and vacancies in elemental metals by just over 25% of their mean size on average, with every clear sign right, which narrowly fails a mark that was set beforehand. It was worst in iron and for both vacancies that were checked, whose contractions came out about twice the measured ones. No compound was checked. The series' departures from straight lines depend on the k-mesh, and are unsure.", "definitions": "Strain and stress are positive in tension. The conventional cell's a lies along x and its b in the plane of x and y, and tensors are listed as xx, yy, zz, yz, xz and xy. The elastic dipole is minus the formation energy's slope in the strain, with the atoms' chemical potentials fixed. The relaxation volume is that energy's slope in the pressure, where 1 Å³ is 6.24 meV/GPa. It's the crystal's change of volume at a fixed number of sites. An atom's listed neighbours are only its nearest, and may leave out bonds that are over about a tenth longer. Under biaxial strain the crystal is a film on the named plane with a free face, and under uniaxial stress a bar along the named direction with free sides, both by linear elasticity.", "notes": ["In this host the slopes under biaxial strain or uniaxial stress may depend on the k-mesh. In three of eight repeats on a finer k-mesh in non-cubic metals, a single defect's slope under biaxial strain or uniaxial stress moved by 12 to 17%, while its volume held."], "host_crystal": {"space_group": "P6_3/mmc", "a_b_c_Å": {"PBEsol": [2.691, 2.691, 4.247], "r²SCAN": [2.704, 2.704, 4.262], "RPBE": [2.734, 2.734, 4.312]}, "volume_per_atom_Å3": {"PBEsol": 13.32, "r²SCAN": 13.49, "RPBE": 13.96}, "bulk_modulus_GPa": {"PBEsol": 347, "r²SCAN": 338, "RPBE": 296}, "elastic_constants_in_PBEsol_GPa": {"C11": 630, "C12": 203, "C13": 189, "C33": 711, "C44": 209, "C66": 214}}, "structure_in_PBEsol": {"point_group_within_0.04_Å": "-6m2", "in_words": "One Ti has 12 Ru at 2.65 to 2.71 Å, and lies on a site of Ru, which in the perfect crystal has 12 neighbours at a mean 2.66 Å.", "nearest_atoms_Å": ["Ti 0.00 0.00 0.00", "Ru 1.35 -0.78 2.14", "Ru 1.35 -0.78 -2.14", "Ru 0.00 1.56 2.14", "Ru -1.35 -0.78 2.14", "Ru 0.00 1.56 -2.14", "Ru -1.35 -0.78 -2.14", "Ru -1.36 2.34 0.00", "Ru -2.71 0.01 0.00", "Ru 1.35 -2.35 0.00", "Ru 2.71 0.01 0.00", "Ru -1.35 -2.35 0.00", "Ru 1.36 2.34 0.00"]}, "Bader_charges_and_volumes_in_PBEsol": "Ti +1.31 e and 8.9 Å³", "elastic_dipole_eV": {"PBEsol": [2.8, 2.8, 5.1, 0.0, 0.0, 0.0], "r²SCAN": [3.1, 3.1, 5.5, 0.0, 0.0, 0.0], "RPBE": [2.9, 2.9, 5.0, 0.0, 0.0, 0.0]}, "relaxation_volume_Å3": {"PBEsol": 1.6, "r²SCAN": 1.8, "RPBE": 1.9}, "slopes_of_the_formation_energy": {"meV_per_%_of_biaxial_strain": {"(0 0 1)": {"PBEsol": -30, "r²SCAN": -32, "RPBE": -33}}, "meV_per_%_of_strain_under_uniaxial_stress": {"[1 0 0]": {"PBEsol": -11, "r²SCAN": -12, "RPBE": -12}}}, "agreement_of_the_methods": "Each of the defect's volumes and slopes has 3 methods. Of the 3 that aren't close to zero, they agree on every sign, and their range is a median 10% of the largest size.", "series_in_PBEsol": {"hydrostatic_pressure": {"volume_change_%": [-1.5, 0.0, 1.5], "pressure_GPa": [5.41, 0.0, -5.01], "defect": {"change_in_formation_energy_meV": [51, 0, -54], "mean_distance_from_Ti_to_its_12_nearest_Ru_Å": [2.665, 2.68, 2.696]}}, "biaxial_strain_on_(0 0 1)": {"strain_%": [-2.0, -1.0, 0.0, 1.0, 2.0], "stress_GPa": [-16.55, -7.79, 0.0, 6.87, 12.88], "volume_change_per_unit_strain": 1.47, "defect": {"change_in_formation_energy_meV": [53, 27, 0, -33, -75], "mean_distance_from_Ti_to_its_12_nearest_Ru_Å": [2.651, 2.666, 2.68, 2.695, 2.71]}}, "uniaxial_stress_along_[1 0 0]": {"strain_%": [-1.0, 0.0, 1.0], "stress_GPa": [-5.65, 0.0, 5.15], "volume_change_per_unit_strain": 0.54, "defect": {"change_in_formation_energy_meV": [9, 0, -13], "mean_distance_from_Ti_to_its_12_nearest_Ru_Å": [2.675, 2.68, 2.686]}}}, "run_times": ["PBEsol relaxation, in the DFT code (96 atoms): 30 s on 32 vCPUs (AMD EPYC).", "PBEsol relaxation and search for lower states of the perfect supercell, in the DFT code (96 atoms): 78 s on 32 vCPUs (AMD EPYC).", "PBEsol relaxation and search for lower states, in the DFT code (96 atoms): 367 s on 32 vCPUs (AMD EPYC).", "PBEsol relaxations and searches for lower states under strain of the perfect supercell, in the DFT code, 3 runs (96 atoms): 152 to 347 s each on 32 vCPUs (AMD EPYC).", "PBEsol relaxations and searches for lower states under strain, in the DFT code, 3 runs (96 atoms): 514 to 1,197 s each on 32 vCPUs (AMD EPYC).", "r²SCAN relaxation and search for lower states of the perfect supercell, in the DFT code (96 atoms): 107 s on 32 vCPUs (AMD EPYC).", "r²SCAN relaxation and search for lower states, in the DFT code (96 atoms): 408 s on 32 vCPUs (AMD EPYC).", "RPBE relaxation and search for lower states of the perfect supercell, in the DFT code (96 atoms): 71 s on 32 vCPUs (AMD EPYC).", "RPBE relaxation and search for lower states, in the DFT code (96 atoms): 263 s on 32 vCPUs (AMD EPYC)."]}